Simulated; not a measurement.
{"material": "CaZr₀.₅Sn₀.₅O₃/LaScO₃ on LaScO₃(001)", "family": "junctions of perovskite oxides", "design": {"substrate": "LaScO3", "face": "001", "first": "CaZr0.5Sn0.5O3", "second": "LaScO3"}, "junction": "CaZr₀.₅Sn₀.₅O₃/LaScO₃ on LaScO₃(001)", "structure": "perovskite", "substrate": "LaScO₃", "face": "(001)", "method": {"program": "dft", "version": "0.2.0 for most permittivities and relaxations of superlattices", "settings": "PAW at 520 eV. Each layer is relaxed in r²SCAN as a strained bulk crystal. Its band edges are those of a dielectric-dependent hybrid, which is PBE0 with its share of exact exchange set once to the inverse of the layer's electronic permittivity in r²SCAN. r²SCAN adds the shifts from a finer k-mesh and from spin–orbit coupling. The potentials at the atoms of an r²SCAN superlattice line up the two layers, whose middles are held while the interfaces relax, and the barriers are the mean of its two interfaces'."}, "check_against_measurements": {"summary": "The barrier for holes was compared with five measured junctions (Schafranek et al., 2011; Treske et al., 2015; Baniecki et al., 2017; Kim et al., 2019; Hoffmann et al., 2026), which are too few for a verdict. Two of the five are photoemission values that their authors think 0.3 and 0.4 eV too small, and two more junctions were left out since laboratories disagree. Its mean error was 0.58 eV in a value, more than the measured values' mean size of 0.34 eV, and 0.43 eV in a change between two junctions, which beats predicting no change (0.73 eV) only through one of the five. Two barriers calculated as 1.1 eV were measured as 0.16 and 0.30 eV, and one calculated as −0.54 eV as 0.15 eV. HSE06, which hadn't been chosen beforehand, did better on the same five, with 0.37 eV in a value and 0.16 eV in a change. The barrier for electrons did worse than predicting no change, with a mean error of 1.2 eV on six junctions, whose values were derived from valence offsets and gaps, or from tunnelling fits that their authors call underestimates (Kim et al., 2017 and 2019; Cho et al., 2021). Alloys and the gaps are unchecked.", "properties": {"barrier for holes": {"bar": "missed, with too few cases, an error in a change of 0.43 eV, against a bar of 0.35 and 0.73 for predicting no change, and an error in a value of 0.58 eV, against a bar of 0.17", "least_change_taken_as_resolved": "0.75 eV"}}, "failed": {"barrier for electrons": "an error in a change of 0.83 eV, against a bar of 0.13 and 0.27 for predicting no change"}}, "warnings": "An alloy is one small ordered cell, the interfaces are undoped, and the atoms don't vibrate. Whether a layer could be grown, or would relax its strain, separate or take another structure, is untested. Each bulk layer keeps a centre of inversion, so a ferroelectric is calculated unpolarised. The superlattice's free planes can polarise. In five junctions with a titanate, barring their moves in the plane changed the r²SCAN line-up by up to 0.05 eV. Relaxed in the DFT code's r²SCAN, eleven alloys' lattice constants lay from 0.1% below to 0.8% above the interpolated ones, so an alloy's strains can be out by that much. Two B cations in equal amounts are in rock-salt order, whose gap may be far from a random alloy's. The layers share an AO plane at one interface and a BO₂ plane at the other, and the barriers are the mean of the two. Those planes leave no charge even where the cations' valences differ, so any electron gas is left out.", "definitions": "The barrier for electrons is the second layer's conduction edge less the first's, and that for holes is the first's valence edge less the second's. Of the four methods, the last is the result, and the only one that the check against measurements speaks of. The substrate only sets the lattice in the plane. Strain is positive under tension, against a lattice that in an alloy is interpolated linearly between calculated ones.", "barriers_from_the_first_layer_into_the_second_eV": {"r²SCAN": {"electrons": 0.221, "holes": -0.429}, "HSE06": {"electrons": 0.561, "holes": -0.5}, "dielectric-dependent hybrid": {"electrons": 0.418, "holes": -0.687}, "that hybrid with spin–orbit coupling": {"electrons": 0.422, "holes": -0.697}}, "calculated_alignment": "staggered (type II)", "layers": [{"material": "CaZr₀.₅Sn₀.₅O₃", "is_an_ordered_model_of_an_alloy": true, "strains_along_the_cell_vectors_in_the_plane_percent": [1.79, 1.79], "principal_strains_in_the_plane_percent": [1.79, 1.79], "strain_along_the_growth_percent": -1.05, "mean_bonds_A": {"Zr–O": 2.106, "Sn–O": 2.079}, "mean_B_O_B_angles_degrees": {"in the plane": 148.9, "across the plane": 144.4}, "electronic_permittivity_r2scan": 4.04, "share_of_exact_exchange": 0.247, "orbitals_of_the_edges_r2scan": {"valence": {"O 2p": 0.992}, "conduction": {"O 2s": 0.094, "O 2p": 0.108, "Zr 5s": 0.018, "Zr 4d": 0.475, "Sn 5s": 0.304}}, "gap_eV": {"r²SCAN": 4.645, "HSE06": 5.714, "dielectric-dependent hybrid": 6.441, "that hybrid with spin–orbit coupling": 6.443}, "structure_before_relaxing_A": {"symbols": ["O", "O", "O", "O", "O", "O", "O", "O", "O", "O", "O", "O", "Zr", "Sn", "Sn", "Zr", "Ca", "Ca", "Ca", "Ca"], "cell": [[5.733, 0.0, 0.0], [0.0, 5.733, 0.0], [0.0, 0.0, 7.880508]], "positions": [[1.289925, 1.576575, -0.197009], [4.156425, 1.289925, 0.197009], [1.576575, 4.443075, -0.197009], [4.443075, 4.156425, 0.197009], [0.286655, 0.0, 1.970127], [2.579845, 2.8665, 1.970127], [1.289925, 1.576575, 4.137263], [4.156425, 1.289925, 3.743245], [1.576575, 4.443075, 4.137263], [4.443075, 4.156425, 3.743245], [-0.286655, 0.0, 5.910381], [3.153155, 2.8665, 5.910381], [0.0, 0.0, 0.0], [2.8665, 2.8665, 0.0], [0.0, 0.0, 3.940254], [2.8665, 2.8665, 3.940254], [2.8665, 0.0, 1.970127], [0.0, 2.8665, 1.970127], [2.8665, 0.0, 5.910381], [0.0, 2.8665, 5.910381]]}, "structure_after_relaxing_A": {"symbols": ["O", "O", "O", "O", "O", "O", "O", "O", "O", "O", "O", "O", "Zr", "Sn", "Sn", "Zr", "Ca", "Ca", "Ca", "Ca"], "cell": [[5.733, 0.0, 0.0], [0.0, 5.733, 0.0], [-0.016374, 0.0, 7.881333]], "positions": [[1.161595, 1.701267, 7.455654], [4.019926, 1.172559, 0.414506], [1.6967, 4.560441, 7.466827], [4.555031, 4.031733, 0.425679], [0.589325, 0.2177, 1.990291], [2.268988, 3.0842, 1.950375], [1.14524, 1.693941, 4.355172], [4.036282, 1.165233, 3.514987], [1.680344, 4.567767, 4.366345], [4.571387, 4.039059, 3.526161], [5.127301, -0.2177, 5.891041], [3.447638, 2.6488, 5.930958], [-0.0, 0.0, -0.0], [2.8665, 2.8665, -0.0], [-0.008187, 0.0, 3.940666], [2.858313, 2.8665, 3.940666], [2.922084, -0.261345, 1.956617], [-0.063771, 2.605155, 1.984049], [2.794542, 0.261345, 5.924716], [0.047397, 3.127845, 5.897283]]}}, {"material": "LaScO₃", "is_an_ordered_model_of_an_alloy": false, "strains_along_the_cell_vectors_in_the_plane_percent": [0.0, 0.0], "principal_strains_in_the_plane_percent": [0.0, 0.0], "strain_along_the_growth_percent": -0.12, "mean_bonds_A": {"Sc–O": 2.104}, "mean_B_O_B_angles_degrees": {"in the plane": 149.3, "across the plane": 147.5}, "electronic_permittivity_r2scan": 4.64, "share_of_exact_exchange": 0.216, "orbitals_of_the_edges_r2scan": {"valence": {"O 2p": 0.96, "La 5p": 0.011, "La 5d": 0.019, "La 4f": 0.006}, "conduction": {"O 2p": 0.022, "Sc 3d": 0.63, "La 5d": 0.099, "La 4f": 0.249}}, "gap_eV": {"r²SCAN": 4.437, "HSE06": 5.776, "dielectric-dependent hybrid": 6.172, "that hybrid with spin–orbit coupling": 6.168}, "structure_before_relaxing_A": {"symbols": ["O", "O", "O", "O", "O", "O", "O", "O", "O", "O", "O", "O", "Sc", "Sc", "Sc", "Sc", "La", "La", "La", "La"], "cell": [[5.733, 0.0, 0.0], [0.0, 5.733, 0.0], [0.0, 0.0, 8.107]], "positions": [[1.289925, 1.576575, -0.202692], [4.156425, 1.289925, 0.202692], [1.576575, 4.443075, -0.202692], [4.443075, 4.156425, 0.202692], [0.286626, 0.0, 2.02675], [2.579874, 2.8665, 2.02675], [1.289925, 1.576575, 4.256192], [4.156425, 1.289925, 3.850808], [1.576575, 4.443075, 4.256192], [4.443075, 4.156425, 3.850808], [-0.286626, 0.0, 6.08025], [3.153126, 2.8665, 6.08025], [0.0, 0.0, 0.0], [2.8665, 2.8665, 0.0], [0.0, 0.0, 4.0535], [2.8665, 2.8665, 4.0535], [2.8665, 0.0, 2.02675], [0.0, 2.8665, 2.02675], [2.8665, 0.0, 6.08025], [0.0, 2.8665, 6.08025]]}, "structure_after_relaxing_A": {"symbols": ["O", "O", "O", "O", "O", "O", "O", "O", "O", "O", "O", "O", "Sc", "Sc", "Sc", "Sc", "La", "La", "La", "La"], "cell": [[5.733, 0.0, 0.0], [0.0, 5.733, 0.0], [0.0, 0.0, 8.097501]], "positions": [[1.182107, 1.69116, 7.6738], [4.048607, 1.17534, 0.423701], [1.684393, 4.55766, 7.6738], [4.550893, 4.04184, 0.423701], [0.56364, 0.175148, 2.024375], [2.30286, 3.041648, 2.024375], [1.182107, 1.69116, 4.472452], [4.048607, 1.17534, 3.625049], [1.684393, 4.55766, 4.472452], [4.550893, 4.04184, 3.625049], [5.16936, -0.175148, 6.073126], [3.43014, 2.691352, 6.073126], [0.0, 0.0, -0.0], [2.8665, 2.8665, -0.0], [0.0, 0.0, 4.048751], [2.8665, 2.8665, 4.048751], [2.921745, -0.229547, 2.024375], [-0.055245, 2.636953, 2.024375], [2.811255, 0.229547, 6.073126], [0.055245, 3.096047, 6.073126]]}}], "superlattice": {"thicknesses_A": {"CaZr₀.₅Sn₀.₅O₃": 21.7, "LaScO₃": 26.3}, "atoms_held": [1, 3, 6, 8, 11, 14, 17, 20, 23, 26, 29, 31, 34, 36, 39, 42, 45, 48, 51, 53, 56, 59, 63, 66, 70, 73, 76, 79, 82, 85, 89, 92, 95, 98, 102, 105, 108, 111, 115, 118], "structure_before_relaxing_A": {"symbols": ["O", "O", "O", "O", "O", "O", "O", "O", "O", "O", "O", "O", "O", "O", "O", "O", "O", "O", "O", "O", "O", "O", "O", "O", "O", "O", "O", "O", "O", "O", "O", "O", "O", "Zr", "Zr", "Zr", "Sn", "Sn", "Sn", "Sn", "Sn", "Zr", "Zr", "Zr", "Ca", "Ca", "Ca", "Ca", "Ca", "Ca", "Ca", "Ca", "Ca", "Ca", "Ca", "O", "O", "O", "O", "O", "O", "O", "O", "O", "O", "O", "O", "O", "O", "O", "O", "O", "O", "O", "O", "O", "O", "O", "O", "O", "O", "O", "O", "O", "O", "O", "O", "O", "O", "O", "O", "O", "O", "O", "Sc", "Sc", "Sc", "Sc", "Sc", "Sc", "Sc", "Sc", "Sc", "Sc", "Sc", "Sc", "Sc", "La", "La", "La", "La", "La", "La", "La", "La", "La", "La", "La", "La", "La"], "cell": [[5.733, 0.0, 0.0], [0.0, 5.733, 0.0], [-0.045028, 0.0, 47.990544]], "positions": [[1.13294, 1.701267, 47.564865], [1.161595, 1.701267, 7.455654], [1.145221, 1.701267, 15.336987], [4.003552, 1.172559, 8.295839], [3.987178, 1.172559, 16.177172], [1.668045, 4.560441, 47.576038], [1.6967, 4.560441, 7.466827], [1.680326, 4.560441, 15.34816], [4.538657, 4.031733, 8.307012], [4.522283, 4.031733, 16.188345], [0.589325, 0.2177, 1.990291], [0.572951, 0.2177, 9.871624], [0.556577, 0.2177, 17.752957], [2.268988, 3.0842, 1.950375], [2.252614, 3.0842, 9.831708], [2.23624, 3.0842, 17.713041], [1.14524, 1.693941, 4.355172], [1.128866, 1.693941, 12.236505], [1.112492, 1.693941, 20.117838], [4.036282, 1.165233, 3.514987], [4.019908, 1.165233, 11.39632], [4.003534, 1.165233, 19.277653], [1.680344, 4.567767, 4.366345], [1.66397, 4.567767, 12.247678], [1.647596, 4.567767, 20.129011], [4.571387, 4.039059, 3.526161], [4.555013, 4.039059, 11.407494], [4.538639, 4.039059, 19.288827], [5.127301, 5.5153, 5.891041], [5.110927, 5.5153, 13.772374], [3.447638, 2.6488, 5.930958], [3.431264, 2.6488, 13.812291], [3.41489, 2.6488, 21.693624], [-0.0, -0.0, 0.0], [5.716626, -0.0, 7.881333], [5.700252, -0.0, 15.762666], [2.850126, 2.8665, 7.881333], [2.833752, 2.8665, 15.762666], [5.724813, -0.0, 3.940666], [5.708439, -0.0, 11.821999], [5.692065, -0.0, 19.703332], [2.858313, 2.8665, 3.940666], [2.841939, 2.8665, 11.821999], [2.825565, 2.8665, 19.703332], [2.922084, 5.471655, 1.956617], [2.90571, 5.471655, 9.83795], [2.889336, 5.471655, 17.719283], [5.669229, 2.605155, 1.984049], [5.652855, 2.605155, 9.865382], [5.636481, 2.605155, 17.746715], [2.794542, 0.261345, 5.924716], [2.778168, 0.261345, 13.806049], [0.047397, 3.127845, 5.897283], [0.031023, 3.127845, 13.778616], [0.014649, 3.127845, 21.659949], [1.137078, 1.69116, 23.27434], [1.137078, 1.69116, 31.371841], [1.137078, 1.69116, 39.469342], [4.003578, 1.17534, 24.121742], [4.003578, 1.17534, 32.219243], [4.003578, 1.17534, 40.316744], [4.048607, 1.17534, 0.423701], [1.639364, 4.55766, 23.27434], [1.639364, 4.55766, 31.371841], [1.639364, 4.55766, 39.469342], [4.505864, 4.04184, 24.121742], [4.505864, 4.04184, 32.219243], [4.505864, 4.04184, 40.316744], [4.550893, 4.04184, 0.423701], [0.518611, 0.175148, 25.722416], [0.518611, 0.175148, 33.819917], [0.518611, 0.175148, 41.917418], [2.257832, 3.041648, 25.722416], [2.257832, 3.041648, 33.819917], [2.257832, 3.041648, 41.917418], [1.137078, 1.69116, 28.170493], [1.137078, 1.69116, 36.267994], [1.137078, 1.69116, 44.365495], [4.003578, 1.17534, 27.32309], [4.003578, 1.17534, 35.420591], [4.003578, 1.17534, 43.518092], [1.639364, 4.55766, 28.170493], [1.639364, 4.55766, 36.267994], [1.639364, 4.55766, 44.365495], [4.505864, 4.04184, 27.32309], [4.505864, 4.04184, 35.420591], [4.505864, 4.04184, 43.518092], [5.124332, 5.557852, 21.673666], [5.124332, 5.557852, 29.771167], [5.124332, 5.557852, 37.868668], [5.124332, 5.557852, 45.966169], [3.385112, 2.691352, 29.771167], [3.385112, 2.691352, 37.868668], [3.385112, 2.691352, 45.966169], [5.687971, -0.0, 23.698041], [5.687972, -0.0, 31.795542], [5.687972, -0.0, 39.893043], [2.821471, 2.8665, 23.698041], [2.821471, 2.8665, 31.795542], [2.821471, 2.8665, 39.893043], [2.8665, 2.8665, -0.0], [5.687972, -0.0, 27.746792], [5.687971, -0.0, 35.844293], [5.687972, -0.0, 43.941794], [2.821471, 2.8665, 27.746792], [2.821471, 2.8665, 35.844293], [2.821471, 2.8665, 43.941794], [2.876717, 5.503453, 25.722416], [2.876717, 5.503453, 33.819917], [2.876717, 5.503453, 41.917418], [5.632726, 2.636953, 25.722416], [5.632726, 2.636953, 33.819917], [5.632726, 2.636953, 41.917418], [2.766226, 0.229547, 21.673666], [2.766226, 0.229547, 29.771167], [2.766226, 0.229547, 37.868668], [2.766226, 0.229547, 45.966169], [0.010216, 3.096047, 29.771167], [0.010216, 3.096047, 37.868668], [0.010216, 3.096047, 45.966169]]}, "structure_after_relaxing_A": {"symbols": ["O", "O", "O", "O", "O", "O", "O", "O", "O", "O", "O", "O", "O", "O", "O", "O", "O", "O", "O", "O", "O", "O", "O", "O", "O", "O", "O", "O", "O", "O", "O", "O", "O", "Zr", "Zr", "Zr", "Sn", "Sn", "Sn", "Sn", "Sn", "Zr", "Zr", "Zr", "Ca", "Ca", "Ca", "Ca", "Ca", "Ca", "Ca", "Ca", "Ca", "Ca", "Ca", "O", "O", "O", "O", "O", "O", "O", "O", "O", "O", "O", "O", "O", "O", "O", "O", "O", "O", "O", "O", "O", "O", "O", "O", "O", "O", "O", "O", "O", "O", "O", "O", "O", "O", "O", "O", "O", "O", "O", "Sc", "Sc", "Sc", "Sc", "Sc", "Sc", "Sc", "Sc", "Sc", "Sc", "Sc", "Sc", "Sc", "La", "La", "La", "La", "La", "La", "La", "La", "La", "La", "La", "La", "La"], "cell": [[5.733, 0.0, 0.0], [0.0, 5.733, 0.0], [-0.045028, 0.0, 47.990544]], "positions": [[1.144479, 1.624272, 47.505171], [1.161595, 1.701267, 7.455654], [1.143002, 1.702159, 15.332782], [4.003552, 1.172559, 8.295839], [3.989061, 1.174835, 16.178618], [1.61561, 4.513217, 47.499292], [1.6967, 4.560441, 7.466827], [1.68248, 4.565792, 15.353188], [4.538657, 4.031733, 8.307012], [4.522945, 4.032601, 16.180833], [0.605074, 0.228345, 1.999456], [0.572951, 0.2177, 9.871624], [0.555554, 0.231088, 17.757646], [2.261838, 3.111835, 1.976873], [2.252614, 3.0842, 9.831708], [2.224408, 3.077223, 17.704305], [1.141848, 1.704682, 4.361074], [1.128866, 1.693941, 12.236505], [1.130281, 1.674526, 20.165127], [4.048187, 1.179922, 3.50325], [4.019908, 1.165233, 11.39632], [3.993303, 1.155386, 19.286242], [1.680665, 4.584818, 4.384093], [1.66397, 4.567767, 12.247678], [1.640657, 4.562932, 20.110763], [4.569502, 4.061642, 3.512412], [4.555013, 4.039059, 11.407494], [4.506947, 4.066556, 19.243978], [5.120859, 5.519201, 5.895843], [5.110927, 5.5153, 13.772374], [3.450463, 2.651884, 5.935331], [3.431264, 2.6488, 13.812291], [3.410984, 2.701378, 21.674675], [-0.022979, -0.034698, 0.045037], [5.716626, 0.0, 7.881333], [5.700303, 0.002626, 15.760446], [2.850126, 2.8665, 7.881333], [2.832019, 2.865412, 15.760061], [5.726987, 0.009844, 3.952334], [5.708439, 0.0, 11.821999], [5.684145, -0.005223, 19.703175], [2.853235, 2.875877, 3.928571], [2.841939, 2.8665, 11.821999], [2.838868, 2.865457, 19.701496], [2.919963, 5.463584, 1.985269], [2.90571, 5.471655, 9.83795], [2.888503, 5.462027, 17.704126], [5.696487, 2.620299, 2.011753], [5.652855, 2.605155, 9.865382], [5.635803, 2.613564, 17.733959], [2.794325, 0.270892, 5.933786], [2.778168, 0.261345, 13.806049], [0.046364, 3.131857, 5.90484], [0.031023, 3.127845, 13.778616], [0.014975, 3.112128, 21.812068], [1.141952, 1.686092, 23.287335], [1.137078, 1.69116, 31.371841], [1.135075, 1.69032, 39.471445], [3.980383, 1.148153, 24.088936], [4.003578, 1.17534, 32.219243], [4.003088, 1.170888, 40.313163], [3.988063, 1.065623, 0.346317], [1.664375, 4.575128, 23.342868], [1.639364, 4.55766, 31.371841], [1.640906, 4.556482, 39.469761], [4.501772, 4.046608, 24.135355], [4.505864, 4.04184, 32.219243], [4.507312, 4.037864, 40.313914], [4.633385, 3.948139, 0.363058], [0.506788, 0.177012, 25.725333], [0.518611, 0.175148, 33.819917], [0.516983, 0.166593, 41.909318], [2.266252, 3.028326, 25.730642], [2.257832, 3.041648, 33.819917], [2.260468, 3.034779, 41.910622], [1.143305, 1.686421, 28.176828], [1.137078, 1.69116, 36.267994], [1.144297, 1.668478, 44.345224], [4.006308, 1.172933, 27.328488], [4.003578, 1.17534, 35.420591], [4.009362, 1.166627, 43.513705], [1.644427, 4.557036, 28.166361], [1.639364, 4.55766, 36.267994], [1.631372, 4.540652, 44.342948], [4.512912, 4.036394, 27.328372], [4.505864, 4.04184, 35.420591], [4.50616, 4.03334, 43.516673], [5.141289, 5.499933, 21.662038], [5.125596, 5.556245, 29.773311], [5.124332, 5.557852, 37.868668], [5.137083, 5.55792, 45.967002], [3.387615, 2.69037, 29.775115], [3.385112, 2.691352, 37.868668], [3.37988, 2.68085, 45.957789], [5.69903, -0.002773, 23.707505], [5.687972, 0.0, 31.795542], [5.686833, -0.002988, 39.886577], [2.813092, 2.867879, 23.709775], [2.821471, 2.8665, 31.795542], [2.822539, 2.863687, 39.889458], [2.879318, 2.841944, 0.029115], [5.688154, 0.00064, 27.749029], [5.687971, 0.0, 35.844293], [5.692246, -0.015402, 43.919498], [2.827579, 2.861748, 27.75122], [2.821471, 2.8665, 35.844293], [2.822035, 2.858695, 43.936868], [2.874891, 5.495344, 25.73313], [2.876717, 5.503453, 33.819917], [2.875655, 5.497518, 41.910592], [5.639543, 2.641336, 25.71062], [5.632726, 2.636953, 33.819917], [5.636771, 2.630855, 41.908653], [2.765511, 0.232442, 21.807271], [2.766886, 0.228359, 29.771179], [2.766226, 0.229547, 37.868668], [2.757967, 0.22763, 45.947804], [0.011565, 3.095232, 29.767757], [0.010216, 3.096047, 37.868668], [0.00402, 3.062844, 45.943732]]}}, "run_times": ["r²SCAN relaxation of a strained layer in the DFT code, 4 runs (20 atoms): 45 to 129 s each on 16 vCPUs (AMD EPYC, Intel Xeon).", "r²SCAN bands and permittivity of a strained layer in the DFT code, 2 runs (20 atoms): 61 s each on 16 vCPUs (AMD EPYC).", "r²SCAN, HSE06, dielectric-dependent hybrid and spin–orbit levels of a strained layer in the DFT code, 2 runs (20 atoms): 116 to 133 s each on 16 vCPUs (AMD EPYC).", "r²SCAN relaxation of the superlattice (120 atoms): 233 s on 16 vCPUs (AMD EPYC)."]}